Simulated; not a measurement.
{"formula": "Ge3O4", "space_group": "P4_2/mbc", "property": "point defect", "of": {"defect": "Ge vacancy", "site": ["Ge", "8h", 0.148, 0.1674, 0]}, "method": {"name": "HSE06 supercell at one k-point, with the atoms held where r²SCAN left them after a search in PBEsol, and corrected for its size", "program": "VASP 6.6.1, with our DFT code for the band gap and the permittivities, and pydefect 0.10.1 for the correction"}, "notes": ["The remaining notes are on the crystal's structure and ground state.", "The gap in r²SCAN is typically 20 to 30% too narrow, by our tests."], "caution": "Some of these results are doubtful; see the notes after them.", "values": {"host_band_gap_eV": 3.18, "stable_charges": null, "transition_levels": [{"charges": "0/-2", "above_valence_band_eV": null, "below_conduction_band_eV": null}]}, "structure": {"cell": {"a": 8.042, "c": 5.641}, "sites": [["Ge", "4d", 0, 0.5, 0.25], ["Ge", "8h", 0.148, 0.1674, 0], ["O", "8g", 0.3317, 0.8317, 0.25], ["O", "8h", 0.1023, 0.6203, 0]], "relaxed_in": "r²SCAN", "starting_structure": "a guess, made by putting other elements into another crystal's structure, and relaxing or resizing it with learned potentials"}, "ground_state": {"method": "r²SCAN", "program": "our DFT code", "energy_above_hull_meV_per_atom": 100, "magnetic_order": "none"}, "notes_on_the_results": {"notes": ["Charges from +2 to −2 were calculated, in a supercell of 56 atoms whose images lie 9.8 Å apart. There, at one mean-value k-point, away from Γ, VASP relaxed 15 defect structures with PBEsol, and then, with r²SCAN, the best at each charge that the defect held. A relaxation stops, often at its first step in the second functional, once it is predicted to gain under 4 meV more in the first or 8 meV in the second, and that gain is counted. One that runs out of steps may have up to 50 meV left. The size correction (after Kumagai and Oba) uses a static permittivity of 12.1 to 15.7 by axis. Of two sites it is on the one that is lowest at a charge of 0, by 2.02 eV in PBEsol. Its other charges were started only there, and on another site its levels may differ.", "VASP then ran HSE06 on two of the defect's structures and on the perfect cell, with the atoms held. Those are the states that were stable in r²SCAN or might become so, and the hybrid hasn't tested any other charge. The valence-band top is the perfect cell's highest level, moved by r²SCAN's step from its k-point to the true top, and the gap of 3.2 eV is HSE06's by our DFT code.", "As the Fermi level rises through the gap, the defect's charge seems to go from 0 to −2. (0/−2) isn't settled: at a charge of −1, its hole might trap itself in so polar a crystal, and no distortion that would trap it was calculated. The charge of 0 may not be stable at all, since the state at a charge of −1 may lie lower. No positive state was found to be stable in the gap.", "Counting from the valence-band top, the study from r²SCAN's energies, in the same gap, has (0/−1) not settled; (−1/−2) not settled. Not all of that study's levels are settled.", "At a charge of 0, its 3 nearest O (at first 1.94 to 2.04 Å away) move about 0.1 Å outwards. At a charge of −2, its 3 nearest O (at first 1.94 to 2.04 Å away) move about 0.1 Å outwards.", "At a charge of 0 a carrier has a wide orbital, which in so small a cell gains up to 0.18 eV too much by exchange with itself, so it may be bound that much less.", "These further numbers aren't settled. By HSE06's own states, at 0 and −2, (0/−2) lies 0.38 eV above the valence-band top. The energy of so spread a hole depends on the cell. At its one k-point, the perfect crystal's highest filled level lies 0.04 eV below the valence-band top, and the hole gains up to 0.18 eV by exchange with itself.", "The study in r²SCAN has these doubts, which the hybrid hasn't tested. Two or more of the vacancy's holes can bond the anions around it in many ways, and the search began from few of those. In our tests on cations' vacancies a wider one lowered some states by over 1 eV, and changed the stable charges of 25 of 38, mostly by adding a positive one low in the gap. So at the charges that hold that many holes the energy may be too high, and a stable charge or a level may be missing or wrong. A separate search, for the crystal's doping limits, found this defect lower, with a formation energy at the valence-band top of 8.58 eV at a charge of −4, though perhaps on another site. So a stable charge or a level may be missing or wrong here.", "HSE06 often makes so wide a gap too narrow, by a few tenths of an eV or, in the widest, by over 2 eV, so levels may lie further from one edge or both than is given, and one just inside the true gap may be missed.", "The remaining notes are on the crystal's structure and ground state.", "The crystal's relaxation began in space group Pbam with 28 atoms in the primitive cell, and ended within 0.03 Å of the higher symmetry of space group P4_2/mbc.", "Learned potentials relaxed some other structures of this formula and put them higher, and DFT didn't calculate them, so one may still be lower."], "on_the_method": {"known_error": "This sort of defect wasn't checked systematically, but donors' levels deeper than 0.1 eV were 0.3 eV from measured ones on average, and anion vacancies' 0.5 eV."}}, "run_times": {"this_property": ["Our DFT code, r²SCAN single point (28 atoms, 24 k-points): 12 s on 4 vCPUs (Intel Xeon).", "Our DFT code, HSE06 single point with band energies (28 atoms, 36 k-points, bands at 1 k-point): 1.7 min on 16 vCPUs (Intel Xeon).", "Our DFT code, r²SCAN single point with band energies (28 atoms, 54 k-points, bands at 4 k-points): 13 s on 4 vCPUs (Intel Xeon).", "Our DFT code, r²SCAN DFPT Γ-point phonons, permittivity and Born charges with their ground state (28 atoms, 48 k-points, further k-points of its own for the field's response): 97 s on 16 vCPUs (AMD EPYC).", "pydefect, finite-size charge corrections, 15 runs: 2 to 3 s each on 4 vCPUs (AMD EPYC), summing to 32 s.", "Its runs, timed or not, include those on the perfect crystal, and the semilocal search for the defect's structures."]}}